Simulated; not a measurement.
{"formula": "Y3Pd4In7", "space_group": "C2/m", "property": "Bader charges", "method": {"name": "r²SCAN, with Bader's analysis of the density", "program": "our DFT code", "known_error": "In our tests on over 100 crystals, our DFT code's and VASP's mean charges of an element differed by 0.01 e in the median, and by about 0.3 e at most, in perchlorates, where our DFT code's match a calculation with all the electrons."}, "notes": ["Sites are numbered by element in the order of the structure's list, and are given only where an element's atoms differ by 0.05 e or more.", "A Bader charge is not an oxidation state: in a salt it's usually smaller, and in an alloy it also counts how the atoms share the space.", "Our own script averages the atoms' charges, and gives any maximum of the density on a bond between two like atoms of a non-metal or metalloid to those atoms.", "Electrons between the atoms, as in an electride, count as an atom's unless the density has a maximum there."], "structure": {"cell": {"a": 16.651, "b": 4.426, "c": 10.118, "beta": 124.96}, "sites": [["Y", "2a", 0, 0, 0], ["Y", "4i", 0.3067, 0, 0.2998], ["Pd", "4i", 0.119, 0, 0.8366], ["Pd", "4i", 0.3383, 0, 0.7294], ["In", "2c", 0, 0, 0.5], ["In", "4i", 0.1606, 0, 0.4263], ["In", "4i", 0.3178, 0, 0.9712], ["In", "4i", 0.4945, 0, 0.7123]], "relaxed_in": "r²SCAN", "starting_structure": "a calculated one from the Alexandria database"}, "values": {"mean_charges_e": {"Y": 1.71, "Pd": -1.21, "In": -0.04}, "charges_of_unlike_sites_e": {"Y1": 1.8, "Y2": 1.67, "Pd1": -1.15, "Pd2": -1.27, "In1": -0.24, "In2": -0.03, "In3": 0.03, "In4": -0.03}, "mean_basin_volumes_Å3": {"Y": 17.2, "Pd": 24.2, "In": 22.5}}, "ground_state": {"method": "r²SCAN", "program": "our DFT code", "energy_above_hull_meV_per_atom": 48, "magnetic_order": "none"}, "run_times": {"this_property": ["Our DFT code, r²SCAN single point with Bader charges (14 atoms, 288 k-points): 19 s on 16 vCPUs (AMD EPYC)."]}}